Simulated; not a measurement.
{"formula": "Li2PaIrO6", "space_group": "R-3", "property": "orbital make-up of the electronic states", "method": {"name": "r²SCAN, with Löwdin's projections of the states", "program": "our DFT code", "known_error": "In our tests on 61 crystals, our DFT code and VASP agreed within 0.05 eV on a centre and 1 point on a share nine times in ten, but another choice of orbitals often changes a share by 10 to 60% of itself, and typically moves a centre by 0.1 eV, or by 0.3 for an early metal's d and 0.7 for a metal's p."}, "notes": ["Our DFT code projects the states on free atoms' orbitals, made orthogonal by Löwdin's method, and our own script averages over energy, so counts and shares are approximate.", "A shell's centre is the mean energy of the middle 80% of its filled states, over all its element's atoms, and its marks are the means around their 10% and 90% points. Its count includes its share of the bonds, so a formally empty shell has one too.", "What a shell has below the lowest energy that is counted, as in the 2s bands of N, O and F, is left out, so its count can be short.", "Energies are from the valence-band top, and states are counted down to −12 eV. A shell may have gaps between its marks, so its centre is a mean and needn't be a level. Weight in a distant band can pull a mark far out, and the centre too.", "In reality the 5f states of Pa are much changed by spin–orbit coupling and by correlation, which are left out, so their figures are only a rough guide.", "The shares of the highest filled and the lowest empty state are means over any states that are degenerate with them. Those within 0.3 eV can differ, since a flatter band nearby can outweigh that state.", "The rest of the states lies in shells that aren't named, such as most elements' outer s, or in no orbital, as between the atoms. Most metals' empty p shells aren't projected on, so their neighbours' counts and shares take in part of that weight.", "The d shell of Pa is wide enough to take in part of the neighbours' states, so its weight in the filled states can be too high.", "These states are calculated without spin–orbit coupling, which would split Ir 5d.", "The remaining notes are on the crystal's structure and ground state.", "Few compounds of Pa have been made, so a missing competing phase is likelier than usual.", "The magnetic orders were compared without spin–orbit coupling, which is strong on Ir, and can change which is lowest.", "r²SCAN can choose the wrong magnetic order, or give one to a crystal that really has none."], "caution": "The crystal's structure or ground state is in some doubt; see the notes after the results.", "structure": {"cell": {"a": 5.147, "c": 15.099}, "sites": [["Li", "6c", 0, 0, 0.2031], ["Pa", "3a", 0, 0, 0], ["Ir", "3b", 0, 0, 0.5], ["O", "18f", 0.0078, 0.3692, 0.2407]], "relaxed_in": "r²SCAN", "starting_structure": "a calculated one from the Alexandria database"}, "values": {"filled_shells": {"Pa 6d": {"electrons_per_atom": 1.6, "centre_eV": -4.55, "lower_mark_eV": -6.9, "upper_mark_eV": -2.1}, "Pa 5f": {"electrons_per_atom": 1.5, "centre_eV": -3.03, "lower_mark_eV": -5.4, "upper_mark_eV": -0.9}, "Ir 5d": {"electrons_per_atom": 6.3, "centre_eV": -4.54, "lower_mark_eV": -6.9, "upper_mark_eV": -0.5}, "O 2p": {"electrons_per_atom": 4.8, "centre_eV": -3.65, "lower_mark_eV": -6.4, "upper_mark_eV": -1.7}}, "shares_within_0.3_eV_of_the_valence_band_top_percent": {"Ir 5d": 50, "O 2p": 39, "Pa 5f": 6, "Pa 6d": 2, "the rest": 3}, "shares_within_0.3_eV_of_the_conduction_band_bottom_percent": {"Ir 5d": 53, "O 2p": 36, "Pa 5f": 7, "Pa 6d": 2, "the rest": 2}, "shares_of_the_highest_filled_state_percent": {"Ir 5d": 48, "O 2p": 43, "Pa 5f": 5, "Pa 6d": 1, "the rest": 3}, "shares_of_the_lowest_empty_state_percent": {"Ir 5d": 54, "O 2p": 32, "Pa 5f": 7, "Pa 6d": 4, "the rest": 2}}, "ground_state": {"method": "r²SCAN", "program": "our DFT code", "energy_above_hull_meV_per_atom": 71, "magnetic_order": "antiferromagnetic"}, "notes_on_the_results": {"notes": ["The remaining notes are on the crystal's structure and ground state.", "In its magnetic order, a distortion strains the crystal by up to 0.7% and shifts atoms by up to 0.05 Å, which is averaged out in the structure that is given.", "Without a U, the gap in r²SCAN of a compound with moments on an open d shell can be several times too narrow."]}, "run_times": {"this_property": ["Our DFT code, r²SCAN single point with density of states (20 atoms, 168 k-points, 924-point k-mesh for the density of states, spin-polarised): 89 s on 16 vCPUs (Intel Xeon)."]}}